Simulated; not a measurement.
{"formula": "Cs2KNpCl6", "space_group": "R-3m", "property": "relaxed structure and formation energy", "method": {"name": "r²SCAN+U (U = 1 eV on Np)", "program": "dft", "known_error": "On 18 oxides and halides of Np and Pu in our tests, each left out of the fit of its elements' energies, it missed measured formation enthalpies by 0.04 eV per atom on average, but, partly against estimated enthalpies, it put some halides 0.05 to 0.27 too low."}, "notes": ["The values with spin–orbit coupling rest on a further run, with no atom moved and the spins started along c. All the others leave it out.", "The hull is built from a list of measured and predicted phases of these elements, in the same method. Most of those were relaxed by a learned potential and then loosely by DFT, which in a few left the potential's cell as it was.", "The energies of the metals with a U, and of O₂, F₂ and Cl₂, each have a shift that is fitted to measured formation enthalpies.", "In our tests on halides, partly against estimated enthalpies, the method favoured trivalent Np too much, by up to 0.25 eV per atom, which bears on the energy above the hull.", "The formation energy is relative to bcc Cs, bcc K, Np's fitted energy and Cl₂'s fitted energy.", "Our list of phases has no other structure of this formula, so none was compared.", "The moments on neptunium are the spins alone, without the orbital moment, which opposes the spin and is usually as large or larger. The real moments on neptunium, and their order, may be quite different, or they may vanish.", "Neptunium has no stable isotope, so this crystal is radioactive.", "The formation energy isn't corrected for spin–orbit coupling.", "In our tests on NpO₂ and PuO₂, the gap in r²SCAN+U was 0.9 to 1.4 eV too narrow (against the measured gaps in McCleskey et al., J. Appl. Phys. 113, 013515, 2013).", "r²SCAN+U can choose the wrong magnetic order, or give one to a crystal that really has none."], "caution": "Some of these results are doubtful; see the notes after them.", "structure": {"cell": {"a": 8.066, "c": 19.801}, "sites": [["Cs", "6c", 0, 0, 0.2592], ["K", "3a", 0, 0, 0], ["Np", "3b", 0, 0, 0.5], ["Cl", "18h", 0.1568, 0.8432, 0.5826]], "relaxed_in": "r²SCAN+U (U = 1 eV on Np)", "before_relaxation": {"source": "a calculated one from the Open Quantum Materials Database", "space_group": "R-3m", "cell": {"a": 8.079, "c": 19.759}, "sites": [["Cs", "6c", 0, 0, 0.2592], ["K", "3a", 0, 0, 0], ["Np", "3b", 0, 0, 0.5], ["Cl", "18h", 0.1561, 0.8439, 0.5821]]}}, "values": {"formation_energy_eV_per_atom": -2.35, "energy_above_hull_meV_per_atom": 22, "band_gap_eV": 2.8, "gap_is_direct": true, "least_direct_gap_eV": 2.8, "density_g_per_cm3": 3.37, "volume_Å3_per_atom": 37.19, "magnetic_order": "ferromagnetic", "kind_of_order_is_decided_in_this_method": false, "net_moment_μB_per_formula_unit": 4.0, "band_gap_with_spin_orbit_eV": 2.77, "dimensions_of_bonding": 3, "is_polar": false, "nearest_neighbours_Å": {"Np–Cl": 2.73, "K–Cl": 2.98, "Cs–Cl": 3.82}, "neighbours": {"Cs": "12 Cl (3 at 3.82, 6 at 4.04 and 3 at 4.25 Å) [CsCl₁₂ cuboctahedron]", "K": "6 Cl at 2.98 Å [KCl₆ octahedron]", "Np": "6 Cl at 2.73 Å [NpCl₆ octahedron]", "Cl": "1 Np at 2.73 Å, 1 K at 2.98 Å and 4 Cs (1 at 3.82, 2 at 4.04 and 1 at 4.25 Å)"}, "lowest_mixture_of_other_formulas": [{"formula": "Cs2NpCl5", "space_group": "Pnma", "share_of_atoms": 0.8, "formation_energy_eV_per_atom": -2.408, "structure_is_by_analogy": true}, {"formula": "KCl", "space_group": "Fm-3m", "share_of_atoms": 0.2, "formation_energy_eV_per_atom": -2.226, "structure_is_from": "the Materials Project"}], "energy_above_that_mixture_meV_per_atom": 22}, "notes_on_the_results": {"notes": ["DFT reaches this structure both by itself and after a learned potential has taken the relaxation's first steps. No distortion of lower symmetry was looked for, except any that an order of spins or orbitals brings, so the crystal may be unstable against one.", "The magnetic order is undecided, since the lowest states are too close to rank with confidence. The spins lie 8.1 Å or more apart and hardly couple, so they would be paramagnetic at all but the lowest temperatures.", "Occupations of the f shells' natural orbitals, out of 1 for each spin, with U = 1 eV on Np: Np, majority 1.00 × 4, 0.04 × 2, 0.01 and minority 0.04 × 2, 0.03, 0.01 × 3, 0.00. These 5f orbitals are found without spin–orbit coupling, which would mix them, so the real states are combinations of them.", "The electrons with a U may settle in several states, and this is the lowest that a search found in this cell.", "The band gap is direct, at Γ. Both edges of the gap belong to the majority spin."]}, "run_times": {"relaxation_and_ground_state": ["The learned potential PET-OMat, first guess at the structure, which DFT may not use (10 atoms): 16 s on 4 vCPUs (AMD EPYC).", "r²SCAN+U single point, 11 runs (spin-polarised): from 13 s (10 atoms, 3×3×3 k-mesh) to 70 s (20 atoms, 16 k-points, light settings) on 4 vCPUs, summing to 5.9 min.", "r²SCAN+U search for the lowest filling of the orbitals, 3 runs (10 atoms, spin-polarised, light settings): from 18 s to 24 s (both of those: 2×2×2 k-mesh) on 4 vCPUs (Intel Xeon), summing to 62 s.", "r²SCAN+U relaxation, 2 runs (10 atoms, spin-polarised): 55 s (16 k-points, 4 steps) and 3.3 min (3×3×3 k-mesh, 10 steps) on 4 vCPUs (Intel Xeon).", "r²SCAN+U relaxation, 3 runs (spin-polarised, 2 steps): from 37 s (20 atoms, 64 k-points) to 50 s (10 atoms, 128 k-points) on 16 vCPUs, summing to 2.3 min.", "r²SCAN+U single point with band energies, 2 runs (10 atoms, 128 k-points, spin-polarised): 19 s (bands at 10 k-points) and 31 s (bands at 35 k-points) on 16 vCPUs (Intel Xeon).", "r²SCAN+U single point with band energies (10 atoms, 16 k-points, bands at 13 k-points, spin-polarised): 36 s on 4 vCPUs (Intel Xeon).", "r²SCAN+U+SOC single point with band energies (10 atoms, 16 k-points, bands at 13 k-points): 83 s on 16 vCPUs (Intel Xeon).", "Together these used 2.0 vCPU-hours."]}}